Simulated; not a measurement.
{"formula": "Cs2CuNbS4", "space_group": "Fddd", "property": "spin–orbit splittings at the band edges", "method": {"name": "r²SCAN with spin–orbit coupling", "program": "dft", "known_error": "In our tests on 11 semiconductors with no atom heavier than tellurium, r²SCAN's split-off energies were typically 5% under the measured ones (in Carrier and Wei, arXiv:cond-mat/0403409), while its gaps are usually too narrow, and its spin splittings have had only one test against measurement (Sakano et al., arXiv:1205.3005)."}, "notes": ["The bands, and so the gap, were made self-consistent with spin–orbit coupling, with no atom moved.", "The crystal has an inversion, which with time reversal keeps every level twofold, so no band's spins are split.", "Coordinates of k are in the reciprocal axes of the conventional cell.", "The remaining notes are on the crystal's structure and ground state.", "r²SCAN+rVV10 puts Cu's and Ag's filled d levels too high, so such a compound's gap is typically 0.6 to 1.1 eV too narrow, and can close."], "structure": {"origin_choice": 2, "cell": {"a": 5.581, "b": 14.055, "c": 24.314}, "sites": [["Cs", "16g", 0.125, 0.125, 0.3008], ["Cu", "8a", 0.125, 0.125, 0.125], ["Nb", "8b", 0.125, 0.125, 0.625], ["S", "32h", 0.1212, 0.281, 0.8227]], "relaxed_in": "r²SCAN+rVV10", "starting_structure": "a calculated one from the Alexandria database"}, "values": {"r²SCAN_gap_without_the_coupling_eV": 1.93, "r²SCAN_gap_with_the_coupling_eV": 1.93, "valence_top_at": "near k = (0.55, 0.01, 0.01)", "conduction_bottom_at": "Γ", "valence_spin_splitting_meV": 0, "valence_spin_splitting_coefficient_α_eV_Å": 0, "conduction_spin_splitting_meV": 0, "conduction_spin_splitting_coefficient_α_eV_Å": 0}, "ground_state": {"method": "r²SCAN+rVV10", "program": "dft", "energy_above_hull_meV_per_atom": 0, "magnetic_order": "none"}, "notes_on_the_results": {"notes": ["Without the coupling, neither edge is a threefold level that lies clear of the other bands, so no split-off energy is given."]}, "run_times": {"this_property": ["r²SCAN single point, 2 runs (16 atoms): 15 s (20 k-points) and 30 s (80 k-points) on 4 vCPUs (Intel Xeon).", "r²SCAN single point with band energies, 3 runs (16 atoms, 20 k-points): from 13 s (bands at 47 k-points) to 23 s (bands at 63 k-points) on 16 vCPUs (Intel Xeon), summing to 56 s.", "r²SCAN+SOC single point with band energies (16 atoms, 20 k-points, with a search for the band edges over many further k-points): 28 s on 16 vCPUs (Intel Xeon).", "Together these used 25 vCPU-minutes."]}}